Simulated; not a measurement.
{"formula": "C7H11N3O2S", "space_group": "P-1", "property": "electric field gradients and quadrupole couplings", "method": {"name": "r²SCAN+rVV10", "program": "dft", "known_error": "In our tests on 74 crystals, 83 quadrupole couplings of various elements lay typically 10% from the measured ones, and within 25% four times in five, though small ones can be far off."}, "notes": ["The gradients are for atoms at rest. Vzz is the tensor's principal value of largest size. A coupling is the size of eQVzz/h, for the isotope's tabulated quadrupole moment Q (Stone, IAEA, INDC(NDS)-0833, 2021). A site's number counts its element's sites in the structure's order.", "Our tests had no ²H, and no ¹⁴N in a molecule. Where water or a CH₃, NH₃ or NH₄ group turns, a measured coupling is an average, and can be far smaller.", "The remaining notes are on the crystal's structure and ground state.", "In a crystal of molecules, the gap in r²SCAN+rVV10 was typically 35 to 45% narrower than by G₀W₀ in our tests."], "caution": "Some of these results are doubtful; see the notes after them.", "values": {"sites": {"C1": {"Vzz_1e21_V_per_m2": 2.96, "asymmetry": 0.31}, "C2": {"Vzz_1e21_V_per_m2": 3.88, "asymmetry": 0.44}, "C3": {"Vzz_1e21_V_per_m2": 2.73, "asymmetry": 0.43}, "C4": {"Vzz_1e21_V_per_m2": -2.49, "asymmetry": 0.39}, "C5": {"Vzz_1e21_V_per_m2": 2.41, "asymmetry": 0.84}, "C6": {"Vzz_1e21_V_per_m2": 1.22, "asymmetry": 0.54}, "C7": {"Vzz_1e21_V_per_m2": 0.99, "asymmetry": 0.26}, "H1": {"Vzz_1e21_V_per_m2": 2.12, "asymmetry": 0.15, "isotope": "2H", "quadrupole_coupling_size_MHz": 0.147, "highest_NQR_line_MHz": 0.115}, "H2": {"Vzz_1e21_V_per_m2": 2.64, "asymmetry": 0.09, "isotope": "2H", "quadrupole_coupling_size_MHz": 0.182, "highest_NQR_line_MHz": 0.141}, "H3": {"Vzz_1e21_V_per_m2": 2.67, "asymmetry": 0.02, "isotope": "2H", "quadrupole_coupling_size_MHz": 0.184, "highest_NQR_line_MHz": 0.139}, "H4": {"Vzz_1e21_V_per_m2": 2.53, "asymmetry": 0.09, "isotope": "2H", "quadrupole_coupling_size_MHz": 0.175, "highest_NQR_line_MHz": 0.135}, "H5": {"Vzz_1e21_V_per_m2": 2.74, "asymmetry": 0.04, "isotope": "2H", "quadrupole_coupling_size_MHz": 0.189, "highest_NQR_line_MHz": 0.144}, "H6": {"Vzz_1e21_V_per_m2": 2.84, "asymmetry": 0.04, "isotope": "2H", "quadrupole_coupling_size_MHz": 0.196, "highest_NQR_line_MHz": 0.149}, "H7": {"Vzz_1e21_V_per_m2": 2.85, "asymmetry": 0.06, "isotope": "2H", "quadrupole_coupling_size_MHz": 0.197, "highest_NQR_line_MHz": 0.151}, "H8": {"Vzz_1e21_V_per_m2": 2.75, "asymmetry": 0.03, "isotope": "2H", "quadrupole_coupling_size_MHz": 0.19, "highest_NQR_line_MHz": 0.144}, "H9": {"Vzz_1e21_V_per_m2": 2.76, "asymmetry": 0.02, "isotope": "2H", "quadrupole_coupling_size_MHz": 0.191, "highest_NQR_line_MHz": 0.144}, "H10": {"Vzz_1e21_V_per_m2": 2.77, "asymmetry": 0.03, "isotope": "2H", "quadrupole_coupling_size_MHz": 0.191, "highest_NQR_line_MHz": 0.145}, "H11": {"Vzz_1e21_V_per_m2": 2.75, "asymmetry": 0.03, "isotope": "2H", "quadrupole_coupling_size_MHz": 0.19, "highest_NQR_line_MHz": 0.144}, "O1": {"Vzz_1e21_V_per_m2": -20.9, "asymmetry": 0.91, "isotope": "17O", "quadrupole_coupling_size_MHz": 13.0, "highest_NQR_line_MHz": 3.48}, "O2": {"Vzz_1e21_V_per_m2": -21.7, "asymmetry": 0.79, "isotope": "17O", "quadrupole_coupling_size_MHz": 13.4, "highest_NQR_line_MHz": 3.68}, "N1": {"Vzz_1e21_V_per_m2": -5.8, "asymmetry": 0.27, "Vzz_axis": "at 89° to its shortest bond (to C)", "isotope": "14N", "quadrupole_coupling_size_MHz": 2.86, "highest_NQR_line_MHz": 2.34}, "N2": {"Vzz_1e21_V_per_m2": -1.53, "asymmetry": 0.82, "Vzz_axis": "at 61° to its shortest bond (to O)", "isotope": "14N", "quadrupole_coupling_size_MHz": 0.758, "highest_NQR_line_MHz": 0.725}, "N3": {"Vzz_1e21_V_per_m2": -7.96, "asymmetry": 0.04, "Vzz_axis": "at 54° to its shortest bond (to C)", "isotope": "14N", "quadrupole_coupling_size_MHz": 3.94, "highest_NQR_line_MHz": 2.99}, "S": {"Vzz_1e21_V_per_m2": -24.0, "asymmetry": 0.65, "isotope": "33S", "quadrupole_coupling_size_MHz": 40.3, "highest_NQR_line_MHz": 21.5}}}, "structure": {"cell": {"a": 6.404, "b": 7.398, "c": 9.786, "alpha": 96.45, "beta": 96.11, "gamma": 102.65}, "sites": [["C", "2i", 0.0539, 0.4879, 0.34], ["C", "2i", 0.1327, 0.2579, 0.7347], ["C", "2i", 0.2088, 0.3095, 0.8906], ["C", "2i", 0.2555, 0.7691, 0.3499], ["C", "2i", 0.2658, 0.4895, 0.3864], ["C", "2i", 0.3251, 0.9734, 0.3499], ["C", "2i", 0.3875, 0.2117, 0.9304], ["H", "2i", 0.0866, 0.9189, 0.0546], ["H", "2i", 0.0821, 0.1064, 0.7088], ["H", "2i", 0.269, 0.4609, 0.9151], ["H", "2i", 0.2685, 0.3066, 0.6788], ["H", "2i", 0.2755, 0.0485, 0.439], ["H", "2i", 0.2568, 1.0198, 0.257], ["H", "2i", 0.3314, 0.3746, 0.4155], ["H", "2i", 0.3335, 0.0603, 0.899], ["H", "2i", 0.4402, 0.2391, 0.042], ["H", "2i", 0.5003, 0.0137, 0.3581], ["H", "2i", 0.5266, 0.262, 0.8777], ["O", "2i", 0.0966, 0.8106, 0.6384], ["O", "2i", 0.3035, 0.6444, 0.7283], ["N", "2i", 0.0491, 0.6679, 0.3159], ["N", "2i", 0.1258, 0.6629, 0.677], ["N", "2i", 0.3887, 0.6636, 0.392], ["S", "2i", 0.0125, 0.7361, 1.005]], "relaxed_in": "r²SCAN+rVV10", "starting_structure": "a measured one from the Crystallography Open Database"}, "ground_state": {"method": "r²SCAN+rVV10", "program": "dft", "energy_above_hull_meV_per_atom": 323, "magnetic_order": "none"}, "notes_on_the_results": {"notes": ["By Löwdin's projections, N1's p orbital along the axis of Vzz holds 1.47 electrons, and the two across it 1.19 each on average; N2's p orbital along the axis of Vzz holds 1.12 electrons, and the two across it 1.08 each on average; N3's p orbital along the axis of Vzz holds 1.57 electrons, and the two across it 1.17 each on average. These counts move charge from anions to cations, so they compare only between sites with like neighbours, and to about 0.03 electron. In our tests such counts followed large changes of a gradient, but not always those of about 10%.", "Where the asymmetry is near 1, Vzz's sign and axis say little."]}, "run_times": {"this_property": ["r²SCAN+rVV10 single point with electric field gradients (48 atoms, 100 k-points): 41 s on 16 vCPUs (Intel Xeon).", "r²SCAN+rVV10 single point (48 atoms, 100 k-points): 36 s on 16 vCPUs (Intel Xeon).", "Together these used 21 vCPU-minutes."]}}